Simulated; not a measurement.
{"formula": "PbMnO3", "space_group": "Pm-3m", "property": "orbital make-up of the electronic states", "method": {"name": "r²SCAN+U (U = 1.7 eV on Mn), with Löwdin's projections of the states", "program": "our DFT code", "known_error": "In our tests on eleven compounds of Cr to Ni, VASP's U, which acts on other orbitals than our DFT code's, gave the d states 1 to 9 points more of the valence edge, in one made the lowest empty state another band's, and moved the d states' centre up by up to 0.4 eV and the anion's p down by up to 0.6 in the five where those were compared, while another choice of orbitals often changes a share by 10 to 60% of itself."}, "notes": ["Our DFT code projects the states on free atoms' orbitals, made orthogonal by Löwdin's method, and our own script averages over energy, so counts and shares are approximate.", "A shell's centre is the mean energy of the middle 80% of its filled states, over all its element's atoms, and its marks are the means around their 10% and 90% points. Its count includes its share of the bonds, so a formally empty shell has one too.", "What a shell has below the lowest energy that is counted, as in the 2s bands of N, O and F, is left out, so its count can be short.", "Energies are from the Fermi level, and states are counted down to −12 eV, or −17 for Pb 6s. A shell may have gaps between its marks, so its centre is a mean and needn't be a level. Weight in a distant band can pull a mark far out, and the centre too.", "The U lowers the filled states of the shell that it acts on and raises the empty ones, so these figures depend on its size.", "Densities of states are of both spins, and are converged to about 5%, except beside narrow peaks and in dips. Those at the Fermi level are averaged over about 0.1 eV, so beside a steep edge they take in its tail.", "The rest of the states lies in shells that aren't named, such as most elements' outer s, or in no orbital, as between the atoms. Most metals' empty p shells aren't projected on, so their neighbours' counts and shares take in part of that weight.", "These states are calculated without spin–orbit coupling, which would split Pb 6p.", "The remaining notes are on the crystal's structure and ground state.", "r²SCAN+U can choose the wrong magnetic order, or give one to a crystal that really has none."], "caution": "The crystal's structure or ground state is in some doubt; see the notes after the results.", "values": {"filled_shells": {"Pb 6s": {"electrons_per_atom": 1.8, "centre_eV": -5.59, "lower_mark_eV": -7.8, "upper_mark_eV": -0.7}, "Pb 6p": {"electrons_per_atom": 0.9, "centre_eV": -3.54, "lower_mark_eV": -6.0, "upper_mark_eV": -1.4}, "Mn 3d": {"electrons_per_atom": 4.8, "centre_eV": -4.37, "lower_mark_eV": -6.2, "upper_mark_eV": -1.4}, "O 2p": {"electrons_per_atom": 4.9, "centre_eV": -2.97, "lower_mark_eV": -6.0, "upper_mark_eV": -0.9}}, "states_at_the_fermi_level_per_eV_per_atom": 0.33, "mean_states_per_eV_per_atom_in_ranges_from_the_fermi_level": {"−1.5 to 0 eV": 0.73, "−0.3 to 0 eV": 0.33, "0 to 0.3 eV": 0.25, "0 to 1.5 eV": 0.12}, "shares_at_the_fermi_level_percent": {"O 2p": 56, "Mn 3d": 22, "Pb 6s": 17, "Pb 6p": 1, "the rest": 4}, "states_at_the_fermi_level_per_eV_per_atom_of_its_element": {"Pb 6s": 0.29, "Pb 6p": 0.017, "Mn 3d": 0.37, "O 2p": 0.31}}, "structure": {"cell": {"a": 3.852}, "sites": [["Pb", "1a", 0, 0, 0], ["Mn", "1b", 0.5, 0.5, 0.5], ["O", "3c", 0, 0.5, 0.5]], "relaxed_in": "r²SCAN+U (U = 1.7 eV on Mn)", "starting_structure": "a calculated one from the Open Quantum Materials Database"}, "ground_state": {"method": "r²SCAN+U", "program": "our DFT code", "energy_above_hull_meV_per_atom": 146, "magnetic_order": "ferromagnetic"}, "notes_on_the_results": {"notes": ["Within 1.5 eV of the Fermi level the density of states, per eV and atom and averaged over about 0.1 eV, is highest (1.37) at −1.25 eV. It stays above half of that from −2.23 to −0.68 eV, which reaches beyond those 1.5 eV. Within 1.5 eV of the Fermi level it is lowest (0.072) at +1.30 eV.", "The remaining notes are on the crystal's structure and ground state.", "The crystal lies 146 meV per atom above another structure of this formula, one from Alexandria in space group R-3.", "The electrons with a U may settle in several states, and this is the lowest that a search found in this cell.", "The crystal comes out as a metal with its U, which suits insulators: a U favours moments, and an order of charges or orbitals that would open a gap can be missed."]}, "run_times": {"this_property": ["Our DFT code, r²SCAN+U single point with density of states (5 atoms, 9×9×9 k-mesh, 17×17×17 k-mesh for the density of states, spin-polarised): 33 s on 4 vCPUs (Intel Xeon)."]}}